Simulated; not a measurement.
{"series": "Planar faults in zinc-blende GaAs", "what_changes": "the fault or slip", "about": "These values are gathered from the members' own records, and the series may have further members that aren't given here. A pair of members is compared in the methods that have both. The methods disagree on it if two put it in opposite orders, each by more than any stated margin, and it's otherwise too close to tell if one is within that margin. Signs are counted likewise. A percentage is null where the mean size is within the margin. Agreement between methods doesn't show that they're right.", "quantities": [{"quantity": "the fault's energy, in mJ/m²", "methods_and_checks": [{"for": ["antiphase boundary on (1 1 0)", "antiphase boundary on (1 1 2)", "shifted antiphase boundary on (1 1 0)"], "about": "r²SCAN relaxed a member in the DFT code, with plane waves and PAW, and any other functional is a single point on that structure, scaled to its own volume but for HSE06 and TASK. Boundaries of this sort haven't been checked against measurements."}, {"for": ["coherent twin boundary on (1 1 1)", "extrinsic stacking fault on (1 1 1)", "inclusion of four hexagonally stacked layers on (1 1 1)", "intrinsic stacking fault on (1 1 1)", "twin lamella three spacings thick on (1 1 1)"], "about": "r²SCAN relaxed a member in the DFT code, with plane waves and PAW, and any other functional is a single point on that structure, scaled to its own volume but for HSE06 and TASK. Against measured intrinsic, I2 and single Shockley faults in 20 semiconductors, the median error was 10% (6 mJ/m²) in r²SCAN, 11% in HSE06, 18% in PBEsol and 29% in LDA. r²SCAN missed by a factor of 1.7 to 4.6 in ZnO, where it was low, and in GaN, InN, BeO, ZnS and ZnSe, where it was high. Other stackings' energies weren't checked."}], "members": [{"member": "antiphase boundary on (1 1 0)", "r2SCAN": 489.0, "HSE06": 498.0, "PBEsol": 421.0, "LDA": 432.0}, {"member": "antiphase boundary on (1 1 2)", "note": "In HSE06 the DFT code warned of gap_may_close. That is a numerical caution on a cell with little or no gap, and not a finding. The two unlike boundaries charge each other, so that in r²SCAN an electron's potential energy changes by about 1.0 eV from one to the other. So the energy depends on their spacing, and no band edges are given, as the cell's aren't a lone boundary's.", "r2SCAN": 692.0, "HSE06": 723.0, "PBEsol": 591.0, "LDA": 608.0}, {"member": "coherent twin boundary on (1 1 1)", "r2SCAN": 25.1, "HSE06": 21.4, "PBEsol": 22.6, "LDA": 23.7}, {"member": "extrinsic stacking fault on (1 1 1)", "r2SCAN": 50.9, "HSE06": 43.4, "PBEsol": 46.2, "LDA": 48.5}, {"member": "inclusion of four hexagonally stacked layers on (1 1 1)", "r2SCAN": 109.0, "HSE06": 93.4, "PBEsol": 101.0, "LDA": 107.0}, {"member": "intrinsic stacking fault on (1 1 1)", "r2SCAN": 53.2, "HSE06": 45.5, "PBEsol": 48.9, "LDA": 51.8}, {"member": "shifted antiphase boundary on (1 1 0)", "r2SCAN": 700.0, "HSE06": 688.0, "PBEsol": 648.0, "LDA": 701.0}, {"member": "twin lamella three spacings thick on (1 1 1)", "r2SCAN": 50.4, "HSE06": 42.9, "PBEsol": 45.4, "LDA": 47.6}], "agreement": {"margin": 2.0, "all methods": {"on_each_member's_sign": {"agree": 8, "disagree": 0}, "on_each_pair's_order": {"agree": 26, "disagree": 1, "too_close_to_tell": 1}}, "HSE06 against r2SCAN": {"on_each_member's_sign": {"agree": 8, "disagree": 0}, "on_each_pair's_order": {"agree": 26, "disagree": 1, "too_close_to_tell": 1}, "mean_difference": -1.75, "mean_absolute_difference_as_percent_of_the_mean_size": 4.3, "mean_absolute_difference_in_changes_between_members_as_percent_of_their_mean_size": 4.8}, "PBEsol against r2SCAN": {"on_each_member's_sign": {"agree": 8, "disagree": 0}, "on_each_pair's_order": {"agree": 27, "disagree": 0, "too_close_to_tell": 1}, "mean_difference": -30.7, "mean_absolute_difference_as_percent_of_the_mean_size": 11.3, "mean_absolute_difference_in_changes_between_members_as_percent_of_their_mean_size": 12.4}, "LDA against r2SCAN": {"on_each_member's_sign": {"agree": 8, "disagree": 0}, "on_each_pair's_order": {"agree": 27, "disagree": 0, "too_close_to_tell": 1}, "mean_difference": -18.8, "mean_absolute_difference_as_percent_of_the_mean_size": 7.0, "mean_absolute_difference_in_changes_between_members_as_percent_of_their_mean_size": 9.4}}}, {"quantity": "the narrowing of the gap in the repeated cell, in eV", "methods_and_checks": ["Repeating the fault confines an edge that it doesn't bind, which lessens a narrowing or makes it negative. A lone fault has no such part. r²SCAN relaxed a member in the DFT code, with plane waves and PAW, and any other functional is a single point on that structure, scaled to its own volume but for HSE06 and TASK. Against 12 measured falls of an exciton's energy at stacking faults, HSE06's narrowing had a median error of 23% (0.03 eV). It was within 15% for six of seven faults in 4H-SiC and 78% too large for the (4,1) fault, and 31 to 52% too small in GaN, ZnO and GaAs. Other boundaries' levels weren't checked. Cells half as long again moved five narrowings by 0.02 eV (14%) on average, and more than doubled 3C-SiC's, which is polar."], "members": [{"member": "antiphase boundary on (1 1 0)", "HSE06": 0.347, "r2SCAN": 0.331, "TASK": 0.435}, {"member": "coherent twin boundary on (1 1 1)", "HSE06": 0.001, "r2SCAN": 0.003, "TASK": 0.002}, {"member": "extrinsic stacking fault on (1 1 1)", "HSE06": 0.007, "r2SCAN": 0.009, "TASK": 0.006}, {"member": "inclusion of four hexagonally stacked layers on (1 1 1)", "HSE06": 0.031, "r2SCAN": 0.029, "TASK": 0.024}, {"member": "intrinsic stacking fault on (1 1 1)", "HSE06": 0.011, "r2SCAN": 0.012, "TASK": 0.01}, {"member": "shifted antiphase boundary on (1 1 0)", "HSE06": 0.135, "r2SCAN": 0.128, "TASK": 0.149}, {"member": "twin lamella three spacings thick on (1 1 1)", "HSE06": 0.006, "r2SCAN": 0.008, "TASK": 0.006}], "agreement": {"margin": 0.01, "all methods": {"on_each_member's_sign": {"agree": 3, "disagree": 0, "too_close_to_tell": 4}, "on_each_pair's_order": {"agree": 15, "disagree": 0, "too_close_to_tell": 6}}, "r2SCAN against HSE06": {"on_each_member's_sign": {"agree": 4, "disagree": 0, "too_close_to_tell": 3}, "on_each_pair's_order": {"agree": 15, "disagree": 0, "too_close_to_tell": 6}, "mean_difference": -0.00257, "mean_absolute_difference_as_percent_of_the_mean_size": 5.9, "mean_absolute_difference_in_changes_between_members_as_percent_of_their_mean_size": 5.8}, "TASK against HSE06": {"on_each_member's_sign": {"agree": 3, "disagree": 0, "too_close_to_tell": 4}, "on_each_pair's_order": {"agree": 15, "disagree": 0, "too_close_to_tell": 6}, "mean_difference": 0.0134, "mean_absolute_difference_as_percent_of_the_mean_size": 20.8, "mean_absolute_difference_in_changes_between_members_as_percent_of_their_mean_size": 24.0}}}]}